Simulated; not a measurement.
{"reaction": "[VOF(H₂O)₄]⁺ ⇌ [VOF(OH)(H₂O)₃] + H⁺", "what": "Loss of a proton from V(IV) with 1 × fluoride, at a net charge of +1", "ligand": {"name": "fluoride", "as_a_neutral_molecule": "HF", "SMILES_without_its_movable_protons,_and_with_its_donors_numbered": "[F-:1]"}, "about": "An equilibrium in water at 25 °C and infinite dilution, of the sort that decides what wet etches, cleans and polishes dissolve and keep in solution. A complex here has one central atom, and is given in its lowest form found, with whatever number of bound waters that has. Ions and ligands are crossed to fill series, so many of these species would really precipitate, polymerise or react further, or form too slowly to be seen, and none of that is considered.", "series": ["Loss of a proton from M(IV) with 1 × fluoride, at a net charge of +1", "Loss of a proton from V(IV) with 1 × L, at a net charge of +1", "Loss of a proton from V(IV) with n × fluoride, at a net charge of +2 − n", "Loss of a proton from V(IV) with 1 × fluoride, at a net charge of q"], "method": {"solvent": "There are two models of the water, both inside a continuum. The fuller one gives each solute 12 explicit outer waters, beyond any that are bound to its centre. The other has no outer waters. The continuum has no hydrogen bonds, and hydrates small or highly charged ions too weakly, so without outer waters a reaction that neutralises charge is often too favourable by many powers of ten.", "structures": "The learned potential OrbMol-v2, with a cheap continuum and corrections from DFT, searched the number of bound waters, the donors, the protons' places, the shape and the conformation. The lowest forms were then relaxed in B3LYP-D4 by PySCF, in C-PCM water with SMD's radii, with def2-SVP on H to F, def2-TZVP on heavier atoms (less the main groups' f functions), and diffuse functions on N, chalcogens and halogens. They were ranked by their free energy in ωB97M-V, the main method, less 8 kJ/mol for each bound water, which is our estimate of its gain from outer waters. The lowest was given outer waters, as were any close second and any likely form with one or two more bound waters, which may last only among outer ones. The lowest of those was then taken, by that method and the potential's vibrations, or by DFT's own where those were in doubt. It's used in every method. The model with no outer waters uses the form from which that cluster was begun, which needn't be its own lowest. Except under its clusters, a species is described below as it is with no outer waters.", "outer_waters": "The learned potential searched about 250 arrangements of the outer waters on that form, and B3LYP-D4 relaxed the whole of the likeliest cluster in which the solute keeps its protons and ligands. Its vibrations are from one-sided differences of DFT's forces, less the potential's estimate of their anharmonic error. A solute X has the chemical potential of X(H₂O)₁₂, less that of (H₂O)₁₂ at a twelfth of the liquid's concentration. One minimum so stands for the liquid's many arrangements. Bound waters may come off as it relaxes, which leaves more than 12 outer ones, and those further ones are subtracted at water's own chemical potential. The solute's conformation isn't searched again among the waters, so it may keep an inner hydrogen bond that they would really open. A free ligand, or an ion with only water's ligands, usually has the mean of two or three independent searches. Any CCSD(T) value with outer waters is ωB97M-V's, plus what CCSD(T) changes in the reaction without them, in which each proton is for this counted as H₃O⁺ less H₂O. There is none if a species has another form among the waters.", "free_energies": "All methods share the terms for nuclear motion: a rigid rotor with B3LYP-D4's unscaled harmonic vibrations, from differences of its forces, with Grimme's free-rotor entropy for modes under about 100 cm⁻¹. Small imaginary wavenumbers, which waters' nearly free turns often give, count as real. The terms include the spin's multiplicity and the symmetry number, which for a complex and its clusters is that of its donors on the nearest ideal polyhedron, halved if it's chiral and its ligand isn't. A linear complex has the whole molecule's, if that is larger. Other forms, conformers and orbital degeneracy aren't counted. Solutes are at 1 mol/L, and water is the pure liquid.", "energies": "Final energies are single points by PySCF, in the def2-TZVPD basis with density fitting, in SMD's continuum of water at 25 °C, with SMD18's radii for Br and I and at least 2 Å for each metal. Elements past Kr have def2's scalar-relativistic core potentials, and there is no other relativity, no spin–orbit coupling and no counterpoise correction. The second continuum is C-PCM, with 1.2 times the van der Waals radii (1.32 Å for H, and at least 2.4 Å for metals) and no surface tensions. The values in a vacuum are on the same structures. There most ions with two or more negative charges don't bind their last electrons, which only the basis holds in. Open shells are unrestricted. Several fillings of the centre's open shell were tried where its levels lie close.", "water": "With outer waters, a water molecule's chemical potential is the step from (H₂O)₁₂ to (H₂O)₁₃, by the means of about 16 searches of each. Without them, it's that of one molecule in the continuum, at 55.34 mol/L.", "protons": "With outer waters, the proton's chemical potential is calculated, as the step from (H₂O)₁₂ to H⁺(H₂O)₁₂. Without them it isn't calculated: its hydration free energy is −1112.5 kJ/mol, which Tissandier and colleagues derived from measurements (as given by Kelly, Cramer and Truhlar, J. Phys. Chem. B 111, 408).", "properties": "Charges, spins and Wiberg's bond orders are of ωB97M-V's orbitals in SMD, in intrinsic atomic orbitals that are built on the free atoms' Hartree–Fock orbitals. The frontier levels are that calculation's too, where the lowest empty one is often a diffuse state, and the dipole is about the centre of mass.", "tests": "Of 464 species that were searched again with twice the starts, 13 came out over 14 kJ/mol lower with outer waters, which is 2.5 powers of ten in a constant, and 13 as much higher. The largest fall was 25 kJ/mol. Of 925 searches of outer waters on ions that had several, 1 ended over 25 kJ/mol above their middle one, or the lower of two. Such a stray is left out, but wouldn't be noticed in a complex with a ligand, which nearly always has only one. In 189 reactions with no outer waters, ωB97M-V/def2-QZVPPD was 2.9 kJ/mol from the main method on average (4.2% of their free energies' mean size). In 189 reactions with no outer waters, ωB97M-V by Psi4 was 0.9 kJ/mol from the main method on average (1.3% of their free energies' mean size).", "runs": "The runs below include those on rival forms, whose warnings needn't apply to the forms that are used."}, "doubts": ["Some of these results are doubtful; see the notes after them."], "results": [{"model": "with 12 outer waters", "equation": "[VOF(H₂O)₄]⁺ ⇌ [VOF(OH)(H₂O)₃] + H⁺", "known_error": "Against 183 pKa values of complexes and oxoacids that were measured, or follow from measured constants, ωB97M-V's values with 12 outer waters were 1.6 powers of ten off on average (26% of their mean size), with a mean error of −0.3. The other methods' average misses were: PBE0-D3(BJ) 2.2, r²SCAN-D4 2.6, CCSD(T) 2.1 (on 81). Between like-charged cases that differ only in the ion or the ligand, the 1548 changes were off by 55% of their measured mean size, and 90% of the 1221 of a power of ten or more had the right sign. Within one oxidation state, the 563 changes were off by 80% of their measured mean size, and 85% of the 362 of a power of ten or more had the right sign. The check of ωB97M-V, whose marks were 2 powers of ten, 50% and 85%, was missed. For the 50 with this case's charges, the mean error was −0.1, with a standard deviation of 2.5. Too few have this ion or this ligand to give an error for those.", "scatter": "Independent searches of one solute's outer waters scatter by about 6 kJ/mol, which here is a standard deviation of about 1.4 in the value.", "pKa": {"ωB97M-V": 5.8, "PBE0-D3(BJ)": 5.1, "r²SCAN-D4": 4.2}, "agreement": "The 3 methods agree in sign, and span 1.6, or 28% of ωB97M-V's value. They share the structures and the model of the water, whose errors aren't in that spread."}, {"model": "with no outer waters", "equation": "[VOF(H₂O)₄]⁺ ⇌ [VOF(OH)(H₂O)₃] + H⁺", "known_error": "Against 184 pKa values of complexes and oxoacids that were measured, or follow from measured constants, ωB97M-V's values with no outer waters were 3.7 powers of ten off on average (61% of their mean size), with a mean error of −1.6. The other methods' average misses were: PBE0-D3(BJ) 3.7, r²SCAN-D4 3.6, LC-ωPBE-D3(BJ) 3.8, CCSD(T) 4.3 (on 98). Between like-charged cases that differ only in the ion or the ligand, the 1583 changes were off by 91% of their measured mean size, and 87% of the 1256 of a power of ten or more had the right sign. Within one oxidation state, the 564 changes were off by 118% of their measured mean size, and 85% of the 363 of a power of ten or more had the right sign. The check of ωB97M-V, whose marks were 2 powers of ten, 50% and 85%, was missed. For the 50 with this case's charges, the mean error was −2.6, with a standard deviation of 3.1. Too few have this ion or this ligand to give an error for those.", "pKa": {"ωB97M-V": 3.2, "PBE0-D3(BJ)": 5.4, "r²SCAN-D4": 4.0, "LC-ωPBE-D3(BJ)": 6.0}, "agreement": "The 4 methods agree in sign, and span 2.8, or 88% of ωB97M-V's value. They share the structures and the model of the water, whose errors aren't in that spread.", "in_another_continuum": {"ωB97M-V in C-PCM": 2.0}}], "free_energy's_parts_kJ_per_mol": {"ωB97M-V energy in a vacuum": 963.5, "ωB97M-V SMD solvation": 218.6, "the protons' cited hydration": -1112.5, "B3LYP-D4 nuclear motion, with spin and symmetry": -51.4, "total with no outer waters": 18.2, "ωB97M-V change to the model with outer waters": 14.7, "total with 12 outer waters": 32.9}, "species": [{"species": "[VOF(H₂O)₄]⁺", "spin": "doublet", "spins_tried": ["doublet"], "ωB97M-V_⟨S²⟩": 0.766, "coordination_number": 6, "shape": "distorted octahedral", "opposite_each_other": ["F and H₂O", "H₂O and H₂O", "H₂O and O"], "bonds_to_the_centre": [{"donor": "F", "B3LYP-D4_lengths_Å": [1.846], "ωB97M-V_bond_orders": [0.58]}, {"donor": "O", "B3LYP-D4_lengths_Å": [1.585], "ωB97M-V_bond_orders": [2.09]}, {"donor": "H₂O", "B3LYP-D4_lengths_Å": [2.065, 2.091, 2.11, 2.278], "ωB97M-V_bond_orders": [0.33, 0.31, 0.28, 0.16]}], "ωB97M-V_charges_e": {"V": 1.47, "F": -0.62, "H₂O, on average": 0.17, "O": -0.52}, "ωB97M-V_spin_on_the_centre": 1.11, "most_positive_proton": {"on": "O", "ωB97M-V_charge_e": 0.448, "B3LYP-D4_bond_length_Å": 0.972}, "ωB97M-V_levels_eV": {"highest filled": -10.184, "lowest empty": 0.2}, "ωB97M-V_dipole_D": 13.73, "ωB97M-V_SMD_solvation_energy_kJ_per_mol": -392.1, "B3LYP-D4_zero_point_energy_kJ_per_mol": 274.9, "symmetry_number": 1, "searched": {"relaxations by the learned potential": 396, "constitutions ranked by DFT": 20, "forms that DFT began to relax": 14}, "other_forms": [{"form": "[VOF(H₂O)₃]⁺", "spin": "doublet", "shape": "square pyramidal", "donors": {"F": 1, "O": 1, "H₂O": 3}, "free_energy_above_it_with_no_outer_waters_kJ_per_mol": {"ωB97M-V": 9.5, "PBE0-D3(BJ)": 4.7, "r²SCAN-D4": 10.3, "LC-ωPBE-D3(BJ)": 4.4}}], "B3LYP-D4_harmonic_wavenumbers_cm⁻¹": "37 85 123 131 135 138 168 175 193 198 219 245 257 267 344 365 383 395 447 452 492 546 571 671 674 688 1039 1575 1578 1584 1593 3727 3730 3738 3756 3802 3803 3810 3831", "B3LYP-D4_atoms_Å": "V 0.000 0.000 0.000; F 0.107 1.404 1.194; O -0.098 1.704 -1.509; O 2.027 0.259 -0.443; O -0.332 -0.970 -1.845; O 0.213 -1.337 0.824; O -2.054 0.175 0.131; H -0.329 -1.941 -1.802; H 2.512 -0.544 -0.697; H -0.655 1.608 -2.299; H -2.395 0.974 0.567; H -2.571 0.059 -0.684; H 2.199 0.913 -1.143; H 0.257 -0.733 -2.582; H -0.345 2.558 -1.119", "its_clusters_with_outer_waters": [{"hydrogen_bonds_given_to_the_outer_waters": 8, "hydrogen_bonds_taken_from_them": 3, "ωB97M-V_charge_on_them_e": 0.5, "B3LYP-D4_bonds_to_the_centre_Å": {"F": [1.89], "O": [1.591], "H₂O": [2.027, 2.058, 2.105, 2.31]}, "ωB97M-V_chemical_potential_less_that_with_no_outer_waters_kJ_per_mol": -31.6}], "the_first_cluster's_B3LYP-D4_atoms_Å": "V 0.000 0.000 0.000; F 0.265 1.341 1.305; O 0.487 1.664 -1.527; O 2.013 -0.235 -0.035; O -0.165 -1.017 -1.836; O -0.385 -1.292 0.845; O -1.915 0.713 -0.244; H 0.118 -1.973 -1.750; H 2.426 -0.762 -0.776; H -0.287 2.033 -2.018; H -2.071 1.704 -0.174; H -2.332 0.443 -1.093; H 2.596 0.562 0.136; H 0.423 -0.649 -2.554; H 1.005 2.442 -1.210; O 3.022 -1.636 -2.066; H 4.003 -1.682 -2.169; H 2.677 -1.063 -2.786; O 0.425 0.700 -5.970; H 0.521 1.634 -6.210; H -0.550 0.560 -5.861; O -0.119 3.954 1.219; H -0.141 4.394 2.082; H 0.015 2.991 1.397; O -1.708 2.566 -2.915; H -2.172 1.713 -3.031; H -1.556 2.906 -3.810; O 3.550 1.872 0.438; H 4.389 1.831 -0.046; H 3.065 2.643 0.059; O -2.365 3.321 -0.277; H -2.132 3.374 -1.225; H -1.603 3.706 0.214; O 0.980 -3.406 -1.629; H 0.836 -4.018 -2.367; H 1.837 -2.956 -1.825; O 1.541 0.130 -3.563; H 1.159 0.358 -4.449; H 1.373 0.902 -2.981; O 5.755 -1.807 -2.235; H 6.067 -2.336 -2.987; H 6.187 -0.946 -2.350; O -2.588 -0.176 -2.819; H -1.783 -0.699 -2.595; H -3.336 -0.791 -2.767; O 1.899 3.807 -0.567; H 2.102 4.582 -1.112; H 1.232 4.093 0.104; O -2.233 0.169 -5.600; H -2.395 0.064 -4.635; H -2.821 0.889 -5.875"}, {"species": "[VOF(OH)(H₂O)₃]", "spin": "doublet", "spins_tried": ["doublet"], "ωB97M-V_⟨S²⟩": 0.763, "coordination_number": 6, "shape": "distorted octahedral", "opposite_each_other": ["F and OH", "H₂O and H₂O", "H₂O and O"], "bonds_to_the_centre": [{"donor": "F", "B3LYP-D4_lengths_Å": [1.902], "ωB97M-V_bond_orders": [0.47]}, {"donor": "O", "B3LYP-D4_lengths_Å": [1.602], "ωB97M-V_bond_orders": [1.98]}, {"donor": "OH", "B3LYP-D4_lengths_Å": [1.901], "ωB97M-V_bond_orders": [0.62]}, {"donor": "H₂O", "B3LYP-D4_lengths_Å": [2.082, 2.085, 2.512], "ωB97M-V_bond_orders": [0.31, 0.31, 0.1]}], "ωB97M-V_charges_e": {"V": 1.45, "F": -0.68, "H₂O, on average": 0.14, "OH": -0.58, "O": -0.61}, "ωB97M-V_spin_on_the_centre": 1.09, "most_positive_proton": {"on": "O", "ωB97M-V_charge_e": 0.44, "B3LYP-D4_bond_length_Å": 0.972}, "ωB97M-V_levels_eV": {"highest filled": -9.467, "lowest empty": 0.588}, "ωB97M-V_dipole_D": 10.49, "ωB97M-V_SMD_solvation_energy_kJ_per_mol": -173.5, "B3LYP-D4_zero_point_energy_kJ_per_mol": 241.1, "symmetry_number": 1, "searched": {"relaxations by the learned potential": 132, "constitutions ranked by DFT": 7, "forms that DFT began to relax": 7}, "other_forms": [{"form": "[VOF(OH)(H₂O)₂]", "spin": "doublet", "shape": "trigonal bipyramidal", "donors": {"F": 1, "H₂O": 2, "OH": 1, "O": 1}, "free_energy_above_it_with_no_outer_waters_kJ_per_mol": {"ωB97M-V": -17.0, "PBE0-D3(BJ)": -22.1, "r²SCAN-D4": -16.9, "LC-ωPBE-D3(BJ)": -21.0}}], "B3LYP-D4_harmonic_wavenumbers_cm⁻¹": "90 95 109 129 132 148 152 177 183 197 233 248 281 304 314 346 388 430 446 463 500 545 644 671 853 996 1559 1573 1597 3734 3737 3768 3797 3806 3811 3849", "B3LYP-D4_atoms_Å": "V 0.000 0.000 0.000; F -0.522 -0.993 1.536; O -0.510 1.715 1.071; O -0.413 0.875 -1.636; O -2.502 -0.222 -0.064; O -0.148 -1.776 -1.077; O 1.593 0.085 0.146; H -2.964 0.586 -0.336; H -0.591 -1.718 -1.940; H -1.083 2.357 0.618; H -0.432 1.844 -1.607; H -2.789 -0.382 0.848; H -0.927 1.538 1.931; H -0.564 -2.517 -0.605", "forms_compared_with_outer_waters": {"about": "Each is from its own search, and as DFT left it. Their free energies are by ωB97M-V and the learned potential's vibrations, and are unsure by about 10 kJ/mol. ", "forms": [{"form": "[VOF(OH)(H₂O)₃]", "spin": "doublet", "shape": "octahedral", "donors": {"F": 1, "H₂O": 3, "OH": 1, "O": 1}, "free_energy_kJ_per_mol": 0}, {"form": "[VOF(OH)(H₂O)₂]", "spin": "doublet", "shape": "trigonal bipyramidal", "donors": {"F": 1, "H₂O": 2, "OH": 1, "O": 1}, "free_energy_kJ_per_mol": 4}]}, "its_clusters_with_outer_waters": [{"hydrogen_bonds_given_to_the_outer_waters": 7, "hydrogen_bonds_taken_from_them": 4, "ωB97M-V_charge_on_them_e": 0.22, "B3LYP-D4_bonds_to_the_centre_Å": {"F": [1.968], "O": [1.601], "OH": [1.938], "H₂O": [2.057, 2.06, 2.345]}, "ωB97M-V_chemical_potential_less_that_with_no_outer_waters_kJ_per_mol": -23.9}], "the_first_cluster's_B3LYP-D4_atoms_Å": "V 0.000 0.000 0.000; F -0.079 -0.599 1.873; O 0.989 1.725 0.542; O -0.535 0.894 -1.634; O -1.780 1.238 0.893; O -1.430 -1.413 -0.439; O 1.291 -0.836 -0.444; H -2.208 1.839 0.249; H -1.924 -1.240 -1.286; H 0.544 2.568 0.261; H 0.134 1.502 -2.008; H -2.445 1.058 1.592; H 1.281 1.851 1.488; H -2.087 -1.756 0.224; O -2.480 -0.577 -2.763; H -3.292 -0.105 -2.471; H -1.745 0.061 -2.577; O -3.284 -2.342 1.261; H -3.407 -3.304 1.279; H -2.909 -2.083 2.148; O 0.086 6.253 1.125; H -0.637 6.402 1.755; H 0.112 7.061 0.588; O -2.142 -1.269 3.441; H -1.349 -1.004 2.918; H -2.725 -0.480 3.402; O -2.560 2.656 -1.374; H -3.387 2.144 -1.511; H -1.835 2.011 -1.592; O -5.166 -0.443 0.731; H -6.072 -0.765 0.852; H -4.580 -1.230 0.867; O 1.894 2.094 3.037; H 1.963 1.161 3.361; H 1.229 2.511 3.607; O 1.972 -0.587 3.541; H 1.661 -0.894 4.406; H 1.199 -0.692 2.934; O -0.187 3.977 -0.373; H -1.129 3.805 -0.556; H -0.140 4.810 0.155; O -3.817 0.840 2.751; H -4.469 0.479 2.104; H -4.222 1.628 3.142; O -4.654 0.815 -1.665; H -5.488 0.938 -2.143; H -4.891 0.360 -0.819; O 1.209 3.006 -2.561; H 0.873 3.382 -3.388; H 0.757 3.514 -1.849"}], "notes_on_the_results": {"doubts": ["[VOF(OH)(H₂O)₃]: In a cluster with outer waters: It has an imaginary wavenumber of 128i cm⁻¹, which was counted as real, so it may not be a minimum."]}, "run_times": ["a search by a learned potential (OrbMol-v2, with a cheap continuum), with single points by B3LYP-D4 in C-PCM water in PySCF, 2 runs (3 to 18 atoms): 18 to 183 s each on 8 vCPUs (AMD EPYC).", "relaxation of the likeliest forms by B3LYP-D4 in C-PCM water, in PySCF, 4 runs (12 to 15 atoms): 150 to 625 s each on 8 vCPUs (AMD EPYC).", "a search by a learned potential (OrbMol-v2, with a cheap continuum), with single points and forces by B3LYP-D4 in C-PCM water in PySCF, 3 runs (14 to 15 atoms): 187 to 254 s each on 8 vCPUs (AMD EPYC).", "relaxation of the likeliest forms by B3LYP-D4 in C-PCM water, in PySCF (3 atoms): 17 s on 4 vCPUs (AMD EPYC).", "vibrations by B3LYP-D4 in C-PCM water, in PySCF, 2 runs (3 to 11 atoms): 5 to 277 s each on 4 vCPUs (AMD EPYC).", "def2-TZVPD single points in PySCF, in four functionals in SMD water, and in ωB97M-V also in C-PCM and a vacuum, 8 runs (3 to 15 atoms): 11 to 811 s each on 4 vCPUs (AMD EPYC).", "vibrations by B3LYP-D4 in C-PCM water, in PySCF, 3 runs (12 to 15 atoms): 148 to 310 s each on 16 vCPUs (AMD EPYC, Intel Xeon).", "a search of outer waters by a learned potential (OrbMol-v2, with a cheap continuum), 3 runs (47 to 51 atoms): 661 to 1,141 s each on 32 vCPUs (AMD EPYC, Intel Xeon).", "relaxation with outer waters by B3LYP-D4 in C-PCM water, in PySCF, 3 runs (47 to 51 atoms): 959 to 1,213 s each on 16 vCPUs (AMD EPYC, Intel Xeon).", "vibrations with outer waters by B3LYP-D4 in C-PCM water, in PySCF, 6 runs (50 to 51 atoms): 1,185 to 2,540 s each on 32 vCPUs (AMD EPYC, Intel Xeon).", "def2-TZVPD single points in PySCF, in three functionals in SMD water, 3 runs (47 to 51 atoms): 1,252 to 1,598 s each on 16 vCPUs (AMD EPYC)."]}